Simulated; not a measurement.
{"formula": "Sr4SbAs", "space_group": "P4/mmm", "property": "plasma frequency and Fermi velocity", "method": {"name": "r²SCAN+rVV10", "program": "The DFT code and BoltzTraP2 26.3.1", "known_error": "In our tests on 28 metals, its plasma frequencies missed the measured ones by 13% in the median and were mostly too high, most of all in the magnets Fe and FeSn, at 1.7 and 2.6 times the measured."}, "notes": ["BoltzTraP2 interpolated the bands from 100 irreducible k-points. The sums over the Fermi surface are at 300 K, without spin–orbit coupling. The plasma frequency is Drude's, unscreened. All electrons are taken to have one mean free path λ, which isn't calculated. Correlations that make electrons heavier are left out."], "structure": {"cell": {"a": 5.354, "c": 7.625}, "sites": [["Sr", "4i", 0, 0.5, 0.2632], ["Sb", "1a", 0, 0, 0], ["As", "1d", 0.5, 0.5, 0.5]], "relaxed_in": "r²SCAN+rVV10", "starting_structure": "a calculated one from the Alexandria database"}, "values": {"plasma_frequency_eV": 3.03, "rms_fermi_velocity_1e5_m_per_s": 5.45, "resistivity_times_mean_free_path_1e-16_ohm_m2": 29.5, "lowest_plasma_frequency_eV": 2.99, "highest_plasma_frequency_eV": 3.12, "resistivity_times_mean_free_path_along_best_axis_1e-16_ohm_m2": 28.9, "resistivity_times_mean_free_path_along_worst_axis_1e-16_ohm_m2": 29.8}, "ground_state": {"method": "r²SCAN+rVV10", "program": "dft", "energy_above_hull_meV_per_atom": 107, "magnetic_order": "none"}, "notes_on_the_results": {"notes": ["The plasma frequency is 2.99 eV in the ab plane and 3.12 along c, with a root mean square of 3.03. On their own k-mesh, these sums have 0.43 states per eV and atom at the Fermi level.", "The resistivity times λ is 29.8 × 10⁻¹⁶ Ω m² in the ab plane and 28.9 along c, with a harmonic mean of 29.5."]}, "run_times": {"this_property": ["r²SCAN+rVV10 single point with band energies (6 atoms, 216 k-points, bands at 48 k-points): 9 s on 4 vCPUs (AMD EPYC).", "r²SCAN+rVV10 single point with band energies, 2 runs (6 atoms, 216 k-points): 7 s (bands at 320 k-points) and 10 s (bands at 100 k-points) on 16 vCPUs.", "BoltzTraP2, band interpolation and Boltzmann transport, 2 runs (6 atoms, 2 bands): 3 s (48 irreducible k-points) and 3 s (100 irreducible k-points) on 4 vCPUs (AMD EPYC).", "Together these used 5.5 vCPU-minutes."]}}